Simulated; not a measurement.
{"formula": "Zr2MnFe", "space_group": "P4/mmm", "property": "plasma frequency and Fermi velocity", "method": {"name": "r²SCAN", "program": "The DFT code and BoltzTraP2 26.3.1", "known_error": "In our tests on 28 metals, its plasma frequencies missed the measured ones by 13% in the median and were mostly too high, most of all in the magnets Fe and FeSn, at 1.7 and 2.6 times the measured."}, "notes": ["BoltzTraP2 interpolated the bands from 256 irreducible k-points. The sums over the Fermi surface are at 300 K, without spin–orbit coupling. The plasma frequency is Drude's, unscreened. All electrons are taken to have one mean free path λ, which isn't calculated. Correlations that make electrons heavier are left out.", "These are the figures of the magnetic order that is given, and can change much with that order.", "The remaining notes are on the crystal's structure and ground state.", "r²SCAN puts the magnetic metals Cr, Fe and Co too low in energy beside many of their compounds, so one that has been made can seem unstable, most of all where that element is among its competing phases.", "r²SCAN can give a metal moments that are too large, or that the real one lacks, and can choose the wrong order."], "values": {"plasma_frequency_eV": 5.27, "rms_fermi_velocity_1e5_m_per_s": 4.49, "resistivity_times_mean_free_path_1e-16_ohm_m2": 8.55, "lowest_plasma_frequency_eV": 5.11, "highest_plasma_frequency_eV": 5.35, "resistivity_times_mean_free_path_along_best_axis_1e-16_ohm_m2": 8.01, "resistivity_times_mean_free_path_along_worst_axis_1e-16_ohm_m2": 9.9, "spin_polarisation_of_current_percent": 25}, "structure": {"cell": {"a": 3.248, "c": 6.726}, "sites": [["Zr", "2g", 0, 0, 0.2668], ["Mn", "1c", 0.5, 0.5, 0], ["Fe", "1d", 0.5, 0.5, 0.5]], "relaxed_in": "r²SCAN", "starting_structure": "a calculated one from the Alexandria database"}, "ground_state": {"method": "r²SCAN", "program": "dft", "energy_above_hull_meV_per_atom": 114, "magnetic_order": "ferrimagnetic"}, "notes_on_the_results": {"notes": ["The plasma frequency is 5.35 eV in the ab plane and 5.11 along c, with a root mean square of 5.27.", "The resistivity times λ is 8.01 × 10⁻¹⁶ Ω m² in the ab plane and 9.90 along c, with a harmonic mean of 8.55.", "The mean plasma frequency is 4.17 eV for the majority spin and 3.23 eV for the minority spin, which add in squares. In these sums the two spins have 0.34 and 0.59 states per eV and atom, with root-mean-square velocities of 5.88 and 3.45 × 10⁵ m/s. With one relaxation time, the current's spin polarisation is 25%, in favour of the majority spin."]}, "run_times": {"this_property": ["r²SCAN single point with band energies (4 atoms, 2,800 k-points, bands at 108 k-points, spin-polarised): 35 s on 4 vCPUs (AMD EPYC).", "r²SCAN single point with band energies, 2 runs (4 atoms, 2,800 k-points, spin-polarised): 13 s (bands at 256 k-points) and 34 s (bands at 320 k-points) on 16 vCPUs.", "BoltzTraP2, band interpolation and Boltzmann transport, 2 runs (4 atoms, 10 bands): 30 s (256 irreducible k-points) and 38 s (108 irreducible k-points) on 4 vCPUs (Intel Xeon).", "Together these used 19 vCPU-minutes."]}}